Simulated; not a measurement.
{"formula": "V4Cr5Al", "space_group": "P4/mmm", "property": "relaxed structure and formation energy", "method": {"name": "r²SCAN", "program": "dft", "known_error": "On magnetic metals in our tests, it missed measured formation enthalpies by 0.08 eV per atom and volumes by 2% on average. Its competing phases and elements may have used any of our builds. Put on one zero, their energies agreed within 0.13 meV per atom in nine of ten, but about one magnetic run in fifty ended in another state."}, "notes": ["A learned potential took the relaxation's first steps, and DFT finished it. No distortion of lower symmetry was looked for, except any that an order of spins or orbitals brings, so the crystal may be unstable against one.", "The hull is built from a list of measured and predicted phases of these elements, in the same method. Most of those were relaxed by a learned potential and then loosely by DFT, which in a few left the potential's cell as it was.", "In our tests the cohesive energies of 22 transition metals missed by 0.4 eV per atom on average, and a compound carries its elements' errors in proportion.", "The states at the Fermi level are averaged over about 0.1 eV.", "A label such as V1 counts that element's sites, in the structure's order.", "The formation energy is relative to bcc V, antiferromagnetic bcc Cr and fcc Al.", "Our list of phases has no other structure of this formula, so none was compared.", "r²SCAN puts the magnetic metals Cr, Fe and Co too low in energy beside many of their compounds, so one that has been made can seem unstable, most of all where that element is among its competing phases. In our tests, the formation energies of CoSb, Co₂P, Zr₂Co, HfCo₂, FeGe, FeSi and Cr₃Si lay about 0.1 to 0.2 eV per atom above measured ones, but those of Pt's alloys with Cr or Fe (CrPt₃, FePt, FePt₃ and Fe₃Pt) lay about as far below.", "r²SCAN can give a metal moments that are too large, or that the real one lacks, and can choose the wrong order."], "values": {"formation_energy_eV_per_atom": -0.022, "energy_above_hull_meV_per_atom": 89, "cohesive_energy_eV_per_atom": 3.99, "band_gap_eV": 0.0, "states_at_fermi_level_per_eV_per_atom": 0.82, "unenhanced_sommerfeld_coefficient_mJ_per_K2_per_mol_of_atoms": 1.93, "density_g_per_cm3": 6.2, "volume_Å3_per_atom": 13.14, "magnetic_order": "ferrimagnetic", "kind_of_order_is_decided_in_this_method": true, "net_moment_μB_per_formula_unit": 5.85, "dimensions_of_bonding": 3, "is_polar": false, "nearest_neighbours_Å": {"V–Cr": 2.54, "Cr–Al": 2.64}, "neighbours": {"V1": "8 Cr (4 at 2.56 and 4 at 2.57 Å) and 6 V (1 at 2.92, 1 at 2.95 and 4 at 2.97 Å)", "V2": "8 Cr (4 at 2.54 and 4 at 2.57 Å), 5 V (1 at 2.95 and 4 at 2.97 Å) and 1 Al at 3.02 Å", "Cr1": "8 V at 2.56 Å and 6 Cr (2 at 2.94 and 4 at 2.97 Å)", "Cr2": "8 V at 2.57 Å and 6 Cr (1 at 2.90, 1 at 2.94 and 4 at 2.97 Å)", "Cr3": "4 V at 2.54 Å, 4 Al at 2.64 Å and 5 Cr (1 at 2.90 and 4 at 2.97 Å)", "Al": "8 Cr at 2.64 Å, 4 Al at 2.97 Å and 2 V at 3.02 Å"}, "lowest_mixture_of_other_formulas": [{"formula": "Cr", "share_of_atoms": 0.5}, {"formula": "V3Al", "space_group": "Fm-3m", "share_of_atoms": 0.4, "formation_energy_eV_per_atom": -0.278, "structure_is_from": "our own calculations"}, {"formula": "V", "share_of_atoms": 0.1}], "energy_above_that_mixture_meV_per_atom": 89}, "structure": {"cell": {"a": 2.974, "c": 14.853}, "sites": [["V", "2g", 0, 0, 0.0981], ["V", "2g", 0, 0, 0.2968], ["Cr", "1c", 0.5, 0.5, 0], ["Cr", "2h", 0.5, 0.5, 0.1978], ["Cr", "2h", 0.5, 0.5, 0.3928], ["Al", "1b", 0, 0, 0.5]], "relaxed_in": "r²SCAN", "before_relaxation": {"source": "a calculated one from the Alexandria database", "space_group": "P4/mmm", "cell": {"a": 2.941, "c": 14.696}, "sites": [["V", "2g", 0, 0, 0.0987], ["V", "2g", 0, 0, 0.297], ["Cr", "1c", 0.5, 0.5, 0], ["Cr", "2h", 0.5, 0.5, 0.1976], ["Cr", "2h", 0.5, 0.5, 0.3912], ["Al", "1b", 0, 0, 0.5]]}}, "run_times": {"relaxation_and_ground_state": ["The learned potential PET-OMat, first guess at the structure, which DFT may not use (10 atoms): 10 s on 4 vCPUs (AMD EPYC).", "r²SCAN single point, 3 runs (10 atoms, spin-polarised): from 28 s (64 k-points) to 97 s (400 k-points, light settings) on 4 vCPUs (Intel Xeon), summing to 3.3 min.", "r²SCAN relaxation, 5 runs (spin-polarised): from 15 s (20 atoms, 162 k-points, 5 steps) to 90 s (10 atoms, 324 k-points, 11 steps) on 16 vCPUs, summing to 3.0 min.", "r²SCAN single point, 78 runs (10 atoms): from 12 s (507 k-points, light settings) to 2.0 min (507 k-points, spin-polarised, light settings) on 4 vCPUs (Intel Xeon), summing to 64 min.", "r²SCAN single point, 10 runs (20 atoms, spin-polarised): from 7 s (196 k-points, light settings) to 28 s (200 k-points, light settings) on 16 vCPUs, summing to 2.4 min.", "r²SCAN single point with band energies (10 atoms, 676 k-points, bands at 169 k-points, spin-polarised): 15 s on 16 vCPUs (AMD EPYC).", "Together these used 6.0 vCPU-hours."]}}